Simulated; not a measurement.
{"formula": "SmCu2Si2", "space_group": "I4/mmm", "property": "plasma frequency and Fermi velocity", "method": {"name": "r²SCAN", "program": "Our DFT code and BoltzTraP2 26.3.1", "known_error": "In our tests on 28 metals, its plasma frequencies missed the measured ones by 13% in the median and were mostly too high, most of all in the magnets Fe and FeSn, at 1.7 and 2.6 times the measured."}, "notes": ["BoltzTraP2 interpolated the bands from 264 irreducible k-points. The sums over the Fermi surface are at 300 K, without spin–orbit coupling. The plasma frequency is Drude's, unscreened. All electrons are taken to have one mean free path λ, which isn't calculated. Correlations that make electrons heavier are left out.", "The remaining notes are on the crystal's structure and ground state.", "Sm is calculated as trivalent, with its 4f electrons held in the core, so their moment and levels are left out. Its PAW file is pslibrary's, regenerated with an added f projector that was set by agreement with VASP."], "values": {"plasma_frequency_eV": 5.2, "rms_fermi_velocity_1e5_m_per_s": 8.4, "resistivity_times_mean_free_path_1e-16_ohm_m2": 15.6, "lowest_plasma_frequency_eV": 5.18, "highest_plasma_frequency_eV": 5.24, "resistivity_times_mean_free_path_along_best_axis_1e-16_ohm_m2": 14.0, "resistivity_times_mean_free_path_along_worst_axis_1e-16_ohm_m2": 16.5}, "structure": {"cell": {"a": 4.022, "c": 9.894}, "sites": [["Sm", "2a", 0, 0, 0], ["Cu", "4d", 0, 0.5, 0.25], ["Si", "4e", 0, 0, 0.3796]], "relaxed_in": "r²SCAN", "starting_structure": "a calculated one from the Materials Project"}, "ground_state": {"method": "r²SCAN", "program": "our DFT code", "energy_above_hull_meV_per_atom": 0, "magnetic_order_without_4f_moments": "none"}, "notes_on_the_results": {"notes": ["The plasma frequency is 5.18 eV in the ab plane and 5.24 along c, with a root mean square of 5.20.", "The resistivity times λ is 16.5 × 10⁻¹⁶ Ω m² in the ab plane and 14.0 along c, with a harmonic mean of 15.6."]}, "run_times": {"this_property": ["Our DFT code, r²SCAN single point with band energies, 3 runs (5 atoms, 576 k-points): from 8 s (bands at 89 k-points) to 14 s (bands at 320 k-points) on 4 vCPUs (AMD EPYC), summing to 35 s.", "BoltzTraP2, band interpolation and Boltzmann transport, 2 runs (5 atoms, 3 bands): 7 s (89 irreducible k-points) and 8 s (264 irreducible k-points) on 4 vCPUs (Intel Xeon).", "Together these used 3.3 vCPU-minutes."]}}